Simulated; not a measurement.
{"material": "amorphous Sm₀.₇B₀.₃O₁.₅ on GaN", "family": "amorphous insulators on GaN and silicon carbide", "design": {"channel": "GaN", "host": "Sm", "guest": "B", "share": 0.3, "nitrogen": 0}, "what": "one periodic stack of amorphous Sm₀.₇B₀.₃O₁.₅ and GaN(0001), with two interfaces", "formula": "Ga120Sm31B13H18N120O75", "method": "Quenched from the melt with the learned potential PET-MAD, and partly relaxed in r²SCAN (our DFT code) with the channel's inner planes held. The barriers use this stack's line-up, HSE06 edges for the channel, and dielectric-dependent PBE0 edges for the vibrating glass. The channel is two mirrored halves, whose backs are capped with hydrogen and face each other across a gap.", "check_against_measurements": {"summary": "Barriers for holes were compared with 18 photoemission values from three groups, mostly of simple oxides on GaN. A change of insulator within one group's values was 0.63 eV off, against 1.03 eV for predicting no change, but among the metal oxides alone it was hardly better than predicting no change. Barriers for electrons failed the same check (1.6 eV off, no better than no change), and oxynitrides, the interface's own dipole and the other properties are unchecked.", "properties": {"barrier for holes": {"bar": "missed, with an error in a change of 0.63 eV, where 0.5 was allowed and predicting no change gives 1.03", "least_change_taken_as_resolved": "0.65 eV"}}, "failed": {"barrier for electrons": "an error in a change of 1.63 eV, against a bar of 0.50 and 1.60 for predicting no change"}}, "known_limit": "Against 12 measured cases on GaN and SiC, ten of this method's conduction edges were within about 0.8 eV, as often high as low. MgO's was about 3 eV too low, and that of an oxide of Al and Ti 1.5 eV too high. So a change in the barrier for electrons between insulators was no better than predicting none. Where our DFT code holds a lanthanide's 4f shell in the core, it uses pslibrary's PAW files with an added f projector. That projector was set by agreement with VASP, so a repeat in VASP isn't wholly independent.", "caveats": ["The learned potential treated Sm as Y. DFT has Sm with its 4f shell in the core, so the edges leave out any 4f levels.", "By our own rule, a cell is partly crystallised if its cations' strongest Bragg peak is over half a perfect crystal's. Glassy ones have 0.15 to 0.4 of it, and some lie between.", "The hybrid's gaps of these glasses can miss those of real films by about 2 eV either way. Silica's is 9.9 eV against a measured 8.9 (Afanas'ev and Stesmans, 2000), and MgO's barriers on GaN are 2.3 eV for holes and 0.1 for electrons, against a measured 1.2 and 2.8 (Supardan and colleagues, 2019)."], "quench_ps": 13.8, "partly_crystallised": false, "strongest_bragg_peak_of_the_cations": 0.216, "barriers_ev": {"electrons": 1.46, "holes": 1.505}, "r2scan_gap_at_one_k_point_ev": 2.368, "largest_force_left_ev_angstrom": 0.236, "structure_from_learned_potential": {"lattice_angstrom": [[9.567, 5.524, 0.0], [-9.567, 5.524, 0.0], [0.0, 0.0, 45.652]], "sites_fractional": [["Ga", 0.0042, 0.4955, 0.617], ["Ga", 0.1723, 0.8336, 0.6182], ["Ga", 0.0044, 0.9996, 0.6162], ["Ga", 0.1763, 0.3304, 0.614], ["Ga", 0.3403, 0.6672, 0.615], ["Ga", 0.337, 0.1679, 0.6146], ["Ga", 0.5138, 0.511, 0.6172], ["Ga", 0.675, 0.8421, 0.6126], ["Ga", 0.5068, 0.0038, 0.6115], ["Ga", 0.6735, 0.3313, 0.6111], ["Ga", 0.8361, 0.6628, 0.6145], ["Ga", 0.8406, 0.1667, 0.6123], ["N", 0.17, 0.6661, 0.6024], ["N", 0.335, 0.9998, 0.6011], ["N", 0.1702, 0.1628, 0.5998], ["N", 0.3422, 0.5004, 0.6015], ["N", 0.5035, 0.8347, 0.5998], ["N", 0.5058, 0.3379, 0.6019], ["N", 0.6756, 0.674, 0.6001], ["N", 0.8427, 0.0024, 0.599], ["N", 0.6748, 0.1658, 0.5979], ["N", 0.841, 0.4992, 0.6002], ["N", 0.0053, 0.831, 0.6022], ["N", 0.0095, 0.3341, 0.601], ["Ga", 0.1667, 0.6669, 0.559], ["Ga", 0.332, 0.9993, 0.558], ["Ga", 0.1663, 0.1655, 0.5576], ["Ga", 0.3349, 0.5001, 0.5583], ["Ga", 0.5001, 0.833, 0.5573], ["Ga", 0.4999, 0.3344, 0.5582], ["Ga", 0.6678, 0.6673, 0.5577], ["Ga", 0.8351, 0.0002, 0.5571], ["Ga", 0.6678, 0.1662, 0.5562], ["Ga", 0.8355, 0.5007, 0.5576], ["Ga", 0.0011, 0.8334, 0.5589], ["Ga", 0.0016, 0.3342, 0.558], ["N", 0.0, 0.5, 0.5437], ["N", 0.1667, 0.8333, 0.5437], ["N", 0.0, 0.0, 0.5437], ["N", 0.1667, 0.3333, 0.5437], ["N", 0.3333, 0.6667, 0.5437], ["N", 0.3333, 0.1667, 0.5437], ["N", 0.5, 0.5, 0.5437], ["N", 0.6667, 0.8333, 0.5437], ["N", 0.5, 0.0, 0.5437], ["N", 0.6667, 0.3333, 0.5437], ["N", 0.8333, 0.6667, 0.5437], ["N", 0.8333, 0.1667, 0.5437], ["Ga", 0.0, 0.5, 0.5008], ["Ga", 0.1667, 0.8333, 0.5008], ["Ga", 0.0, 0.0, 0.5008], ["Ga", 0.1667, 0.3333, 0.5008], ["Ga", 0.3333, 0.6667, 0.5008], ["Ga", 0.3333, 0.1667, 0.5008], ["Ga", 0.5, 0.5, 0.5008], ["Ga", 0.6667, 0.8333, 0.5008], ["Ga", 0.5, 0.0, 0.5008], ["Ga", 0.6667, 0.3333, 0.5008], ["Ga", 0.8333, 0.6667, 0.5008], ["Ga", 0.8333, 0.1667, 0.5008], ["N", 0.1667, 0.6667, 0.4868], ["N", 0.3333, 1.0, 0.4868], ["N", 0.1667, 0.1667, 0.4868], ["N", 0.3333, 0.5, 0.4868], ["N", 0.5, 0.8333, 0.4868], ["N", 0.5, 0.3333, 0.4868], ["N", 0.6667, 0.6667, 0.4868], ["N", 0.8333, 1.0, 0.4868], ["N", 0.6667, 0.1667, 0.4868], ["N", 0.8333, 0.5, 0.4868], ["N", 0.0, 0.8333, 0.4868], ["N", 1.0, 0.3333, 0.4868], ["Ga", 0.1667, 0.6667, 0.4439], ["Ga", 0.3333, 1.0, 0.4439], ["Ga", 0.1667, 0.1667, 0.4439], ["Ga", 0.3333, 0.5, 0.4439], ["Ga", 0.5, 0.8333, 0.4439], ["Ga", 0.5, 0.3333, 0.4439], ["Ga", 0.6667, 0.6667, 0.4439], ["Ga", 0.8333, 1.0, 0.4439], ["Ga", 0.6667, 0.1667, 0.4439], ["Ga", 0.8333, 0.5, 0.4439], ["Ga", 0.0, 0.8333, 0.4439], ["Ga", 1.0, 0.3333, 0.4439], ["N", 0.0, 0.5, 0.4299], ["N", 0.1667, 0.8333, 0.4299], ["N", 0.0, 0.0, 0.4299], ["N", 0.1667, 0.3333, 0.4299], ["N", 0.3333, 0.6667, 0.4299], ["N", 0.3333, 0.1667, 0.4299], ["N", 0.5, 0.5, 0.4299], ["N", 0.6667, 0.8333, 0.4299], ["N", 0.5, 0.0, 0.4299], ["N", 0.6667, 0.3333, 0.4299], ["N", 0.8333, 0.6667, 0.4299], ["N", 0.8333, 0.1667, 0.4299], ["Ga", 0.0, 0.5, 0.387], ["Ga", 0.1667, 0.8333, 0.387], ["Ga", 0.0, 0.0, 0.387], ["Ga", 0.1667, 0.3333, 0.387], ["Ga", 0.3333, 0.6667, 0.387], ["Ga", 0.3333, 0.1667, 0.387], ["Ga", 0.5, 0.5, 0.387], ["Ga", 0.6667, 0.8333, 0.387], ["Ga", 0.5, 0.0, 0.387], ["Ga", 0.6667, 0.3333, 0.387], ["Ga", 0.8333, 0.6667, 0.387], ["Ga", 0.8333, 0.1667, 0.387], ["N", 0.1667, 0.6667, 0.373], ["N", 0.3333, 1.0, 0.373], ["N", 0.1667, 0.1667, 0.373], ["N", 0.3333, 0.5, 0.373], ["N", 0.5, 0.8333, 0.373], ["N", 0.5, 0.3333, 0.373], ["N", 0.6667, 0.6667, 0.373], ["N", 0.8333, 1.0, 0.373], ["N", 0.6667, 0.1667, 0.373], ["N", 0.8333, 0.5, 0.373], ["N", 0.0, 0.8333, 0.373], ["N", 1.0, 0.3333, 0.373], ["H", 0.3333, 1.0, 0.3507], ["H", 0.1667, 0.1667, 0.3507], ["H", 0.3333, 0.5, 0.3507], ["H", 0.5, 0.8333, 0.3507], ["H", 0.6667, 0.6667, 0.3507], ["H", 0.6667, 0.1667, 0.3507], ["H", 0.8333, 0.5, 0.3507], ["H", 0.0, 0.8333, 0.3507], ["H", 1.0, 0.3333, 0.3507], ["Ga", 0.9885, 0.5041, 0.998], ["Ga", 0.1668, 0.8355, 0.0001], ["Ga", 0.9949, 0.0061, 0.9995], ["Ga", 0.1649, 0.3361, 0.0], ["Ga", 0.326, 0.6696, 0.9998], ["Ga", 0.3215, 0.162, 0.0035], ["Ga", 0.4954, 0.5017, 0.0004], ["Ga", 0.6532, 0.8331, 0.0015], ["Ga", 0.4982, 0.0091, 0.9982], ["Ga", 0.6636, 0.3388, 0.9996], ["Ga", 0.8288, 0.6799, 0.0006], ["Ga", 0.8317, 0.1701, 0.9994], ["N", 0.1582, 0.6648, 0.0137], ["N", 0.3317, 0.0001, 0.0151], ["N", 0.158, 0.1691, 0.0155], ["N", 0.3297, 0.5047, 0.0139], ["N", 0.4888, 0.838, 0.0143], ["N", 0.4942, 0.3324, 0.014], ["N", 0.6585, 0.6688, 0.015], ["N", 0.8261, 0.0006, 0.0138], ["N", 0.6663, 0.1731, 0.0133], ["N", 0.8257, 0.5076, 0.0137], ["N", 0.0011, 0.8413, 0.0136], ["N", 0.9973, 0.34, 0.0128], ["Ga", 0.1654, 0.666, 0.0565], ["Ga", 0.3338, 0.9992, 0.0572], ["Ga", 0.1649, 0.1668, 0.0575], ["Ga", 0.333, 0.5008, 0.0567], ["Ga", 0.498, 0.834, 0.0568], ["Ga", 0.5001, 0.3335, 0.0569], ["Ga", 0.6657, 0.6667, 0.0572], ["Ga", 0.8328, 0.0003, 0.0566], ["Ga", 0.6665, 0.1672, 0.0563], ["Ga", 0.8327, 0.5009, 0.0565], ["Ga", 0.0007, 0.8348, 0.0565], ["Ga", 0.9998, 0.3347, 0.0561], ["N", 0.0, 0.5, 0.0709], ["N", 0.1667, 0.8333, 0.0709], ["N", 0.0, 0.0, 0.0709], ["N", 0.1667, 0.3333, 0.0709], ["N", 0.3333, 0.6667, 0.0709], ["N", 0.3333, 0.1667, 0.0709], ["N", 0.5, 0.5, 0.0709], ["N", 0.6667, 0.8333, 0.0709], ["N", 0.5, 0.0, 0.0709], ["N", 0.6667, 0.3333, 0.0709], ["N", 0.8333, 0.6667, 0.0709], ["N", 0.8333, 0.1667, 0.0709], ["Ga", 0.0, 0.5, 0.1138], ["Ga", 0.1667, 0.8333, 0.1138], ["Ga", 0.0, 0.0, 0.1138], ["Ga", 0.1667, 0.3333, 0.1138], ["Ga", 0.3333, 0.6667, 0.1138], ["Ga", 0.3333, 0.1667, 0.1138], ["Ga", 0.5, 0.5, 0.1138], ["Ga", 0.6667, 0.8333, 0.1138], ["Ga", 0.5, 0.0, 0.1138], ["Ga", 0.6667, 0.3333, 0.1138], ["Ga", 0.8333, 0.6667, 0.1138], ["Ga", 0.8333, 0.1667, 0.1138], ["N", 0.1667, 0.6667, 0.1278], ["N", 0.3333, 1.0, 0.1278], ["N", 0.1667, 0.1667, 0.1278], ["N", 0.3333, 0.5, 0.1278], ["N", 0.5, 0.8333, 0.1278], ["N", 0.5, 0.3333, 0.1278], ["N", 0.6667, 0.6667, 0.1278], ["N", 0.8333, 1.0, 0.1278], ["N", 0.6667, 0.1667, 0.1278], ["N", 0.8333, 0.5, 0.1278], ["N", 0.0, 0.8333, 0.1278], ["N", 1.0, 0.3333, 0.1278], ["Ga", 0.1667, 0.6667, 0.1707], ["Ga", 0.3333, 1.0, 0.1707], ["Ga", 0.1667, 0.1667, 0.1707], ["Ga", 0.3333, 0.5, 0.1707], ["Ga", 0.5, 0.8333, 0.1707], ["Ga", 0.5, 0.3333, 0.1707], ["Ga", 0.6667, 0.6667, 0.1707], ["Ga", 0.8333, 1.0, 0.1707], ["Ga", 0.6667, 0.1667, 0.1707], ["Ga", 0.8333, 0.5, 0.1707], ["Ga", 0.0, 0.8333, 0.1707], ["Ga", 1.0, 0.3333, 0.1707], ["N", 0.0, 0.5, 0.1847], ["N", 0.1667, 0.8333, 0.1847], ["N", 0.0, 0.0, 0.1847], ["N", 0.1667, 0.3333, 0.1847], ["N", 0.3333, 0.6667, 0.1847], ["N", 0.3333, 0.1667, 0.1847], ["N", 0.5, 0.5, 0.1847], ["N", 0.6667, 0.8333, 0.1847], ["N", 0.5, 0.0, 0.1847], ["N", 0.6667, 0.3333, 0.1847], ["N", 0.8333, 0.6667, 0.1847], ["N", 0.8333, 0.1667, 0.1847], ["Ga", 0.0, 0.5, 0.2276], ["Ga", 0.1667, 0.8333, 0.2276], ["Ga", 0.0, 0.0, 0.2276], ["Ga", 0.1667, 0.3333, 0.2276], ["Ga", 0.3333, 0.6667, 0.2276], ["Ga", 0.3333, 0.1667, 0.2276], ["Ga", 0.5, 0.5, 0.2276], ["Ga", 0.6667, 0.8333, 0.2276], ["Ga", 0.5, 0.0, 0.2276], ["Ga", 0.6667, 0.3333, 0.2276], ["Ga", 0.8333, 0.6667, 0.2276], ["Ga", 0.8333, 0.1667, 0.2276], ["N", 0.1667, 0.6667, 0.2416], ["N", 0.3333, 1.0, 0.2416], ["N", 0.1667, 0.1667, 0.2416], ["N", 0.3333, 0.5, 0.2416], ["N", 0.5, 0.8333, 0.2416], ["N", 0.5, 0.3333, 0.2416], ["N", 0.6667, 0.6667, 0.2416], ["N", 0.8333, 1.0, 0.2416], ["N", 0.6667, 0.1667, 0.2416], ["N", 0.8333, 0.5, 0.2416], ["N", 0.0, 0.8333, 0.2416], ["N", 1.0, 0.3333, 0.2416], ["H", 0.3333, 1.0, 0.2639], ["H", 0.1667, 0.1667, 0.2639], ["H", 0.3333, 0.5, 0.2639], ["H", 0.5, 0.8333, 0.2639], ["H", 0.6667, 0.6667, 0.2639], ["H", 0.6667, 0.1667, 0.2639], ["H", 0.8333, 0.5, 0.2639], ["H", 0.0, 0.8333, 0.2639], ["H", 1.0, 0.3333, 0.2639], ["B", 0.8717, 0.9762, 0.8112], ["O", 0.1953, 0.6244, 0.7628], ["Sm", 0.3178, 0.0257, 0.8214], ["Sm", 0.3766, 0.3899, 0.7983], ["O", 0.5334, 0.4946, 0.8364], ["O", 0.5879, 0.5211, 0.7801], ["B", 0.2425, 0.2203, 0.668], ["B", 0.5862, 0.6159, 0.9021], ["Sm", 0.9746, 0.8247, 0.6838], ["O", 0.5695, 0.5773, 0.6552], ["O", 0.0119, 0.7633, 0.9093], ["O", 0.7793, 0.369, 0.8366], ["O", 0.5214, 0.0505, 0.6509], ["O", 0.9956, 0.9923, 0.656], ["Sm", 0.818, 0.4322, 0.6883], ["O", 0.819, 0.723, 0.9615], ["Sm", 0.5156, 0.1404, 0.7608], ["O", 0.1492, 0.3534, 0.8055], ["O", 0.6127, 0.7767, 0.7369], ["O", 0.6604, 0.3484, 0.9575], ["O", 0.0075, 0.1699, 0.7389], ["O", 0.6913, 0.3006, 0.6501], ["O", 0.3569, 0.6738, 0.6546], ["O", 0.4825, 0.4808, 0.9605], ["O", 0.403, 0.185, 0.8572], ["O", 0.8456, 0.6363, 0.7576], ["Sm", 0.3697, 0.0008, 0.6886], ["O", 0.6109, 0.0155, 0.7559], ["Sm", 0.4518, 0.2882, 0.94], ["O", 0.6999, 0.3475, 0.7465], ["O", 0.8458, 0.1485, 0.6532], ["Sm", 0.9317, 0.831, 0.872], ["O", 0.7309, 0.6986, 0.8982], ["Sm", 0.2493, 0.693, 0.8108], ["O", 0.3734, 0.8109, 0.7077], ["Sm", 0.3303, 0.5086, 0.9335], ["Sm", 0.785, 0.8734, 0.9348], ["O", 0.192, 0.2992, 0.654], ["B", 0.8234, 0.3468, 0.7478], ["O", 0.9873, 0.0199, 0.9582], ["Sm", 0.638, 0.6957, 0.8121], ["O", 0.5878, 0.231, 0.8066], ["O", 0.5287, 0.2114, 0.9002], ["B", 0.7758, 0.0179, 0.6664], ["O", 0.3101, 0.6644, 0.9577], ["B", 0.2671, 0.7651, 0.8691], ["O", 0.8072, 0.8972, 0.7874], ["O", 0.3374, 0.9015, 0.7855], ["O", 0.0534, 0.9082, 0.7286], ["B", 0.3089, 0.4546, 0.7233], ["O", 0.181, 0.3321, 0.9598], ["O", 0.6803, 0.8986, 0.652], ["B", 0.6908, 0.5978, 0.6727], ["B", 0.3982, 0.1621, 0.8865], ["B", 0.9862, 0.7424, 0.8209], ["O", 0.9837, 0.1106, 0.8073], ["Sm", 0.5363, 0.7357, 0.6851], ["O", 0.4347, 0.5369, 0.712], ["Sm", 0.4765, 0.8569, 0.9318], ["O", 0.8107, 0.4614, 0.8935], ["O", 0.2916, 0.3836, 0.7501], ["O", 0.2905, 0.1313, 0.9642], ["O", 0.3033, 0.7919, 0.8981], ["O", 0.0072, 0.6424, 0.7061], ["B", 0.611, 0.1769, 0.6648], ["Sm", 0.7741, 0.4836, 0.7924], ["Sm", 0.1822, 0.6353, 0.6833], ["O", 0.4398, 0.6804, 0.7997], ["O", 0.028, 0.6734, 0.8023], ["Sm", 0.9711, 0.4258, 0.8713], ["O", 0.6598, 0.4864, 0.6932], ["Sm", 0.6982, 0.1957, 0.9295], ["O", 0.7383, 0.7256, 0.6911], ["O", 0.3168, 0.1749, 0.7873], ["O", 0.8453, 0.1822, 0.959], ["Sm", 0.7845, 0.991, 0.7442], ["O", 0.8949, 0.3376, 0.7238], ["O", 0.8685, 0.2413, 0.8986], ["O", 0.6744, 0.118, 0.839], ["O", 0.5075, 0.6759, 0.9069], ["O", 0.9466, 0.0078, 0.8986], ["O", 0.3223, 0.1695, 0.6558], ["Sm", 0.1343, 0.9691, 0.9354], ["O", 0.1592, 0.6352, 0.8593], ["Sm", 0.0119, 0.2205, 0.9293], ["O", 0.0777, 0.8727, 0.8326], ["Sm", 0.0856, 0.3903, 0.758], ["O", 0.5335, 0.4722, 0.9038], ["Sm", 0.1278, 0.6547, 0.9299], ["O", 0.2017, 0.1949, 0.6966], ["O", 0.2857, 0.1252, 0.9041], ["Sm", 0.061, 0.7333, 0.7504], ["Sm", 0.1898, 0.1255, 0.7427], ["O", 0.6159, 0.8289, 0.9624], ["O", 0.846, 0.6749, 0.8298], ["O", 0.9868, 0.2576, 0.8459], ["O", 0.7987, 0.0197, 0.6957], ["B", 0.6822, 0.2313, 0.8268], ["Sm", 0.6525, 0.5932, 0.7338], ["O", 0.3346, 0.861, 0.8472], ["Sm", 0.7915, 0.064, 0.8689], ["O", 0.6046, 0.1766, 0.694], ["Sm", 0.4351, 0.7946, 0.7542], ["O", 0.3548, 0.0831, 0.7293], ["O", 0.9558, 0.5239, 0.9583], ["O", 0.0043, 0.4723, 0.6574], ["O", 0.1805, 0.8313, 0.9599], ["O", 0.6692, 0.9843, 0.9094], ["O", 0.187, 0.4479, 0.7116], ["O", 0.1784, 0.8337, 0.6598], ["O", 0.131, 0.4559, 0.9107], ["O", 0.5166, 0.0381, 0.9576], ["B", 0.0407, 0.2434, 0.8206], ["O", 0.8192, 0.6255, 0.6548], ["Sm", 0.0174, 0.2297, 0.6909], ["Sm", 0.6196, 0.3988, 0.865], ["Sm", 0.8001, 0.5598, 0.9334], ["O", 0.8869, 0.3714, 0.775], ["O", 0.8184, 0.9156, 0.8386]]}, "structure_after_r2scan": {"lattice_angstrom": [[9.567, 5.524, 0.0], [-9.567, 5.524, 0.0], [0.0, 0.0, 45.652]], "sites_fractional": [["Ga", 0.0023, 0.4947, 0.6173], ["Ga", 0.1643, 0.8288, 0.6177], ["Ga", 0.0003, 0.0008, 0.6157], ["Ga", 0.1759, 0.3285, 0.6143], ["Ga", 0.33, 0.6621, 0.6147], ["Ga", 0.3349, 0.1658, 0.6131], ["Ga", 0.5073, 0.5079, 0.6152], ["Ga", 0.6713, 0.8397, 0.6108], ["Ga", 0.5034, 0.0007, 0.6125], ["Ga", 0.6678, 0.328, 0.6111], ["Ga", 0.8301, 0.6597, 0.6141], ["Ga", 0.8364, 0.1654, 0.6121], ["N", 0.1636, 0.6641, 0.6015], ["N", 0.332, 0.996, 0.6012], ["N", 0.1678, 0.1614, 0.5993], ["N", 0.3371, 0.4985, 0.6007], ["N", 0.4971, 0.8307, 0.6], ["N", 0.5026, 0.3366, 0.6009], ["N", 0.6716, 0.6716, 0.5992], ["N", 0.8392, 0.0023, 0.5984], ["N", 0.6698, 0.1631, 0.5981], ["N", 0.8367, 0.4958, 0.6006], ["N", 0.9991, 0.8302, 0.6023], ["N", 0.0078, 0.3323, 0.6015], ["Ga", 0.1657, 0.6666, 0.5587], ["Ga", 0.332, 0.9985, 0.5581], ["Ga", 0.166, 0.1657, 0.5574], ["Ga", 0.3339, 0.4998, 0.558], ["Ga", 0.4988, 0.8326, 0.5574], ["Ga", 0.4998, 0.3343, 0.5577], ["Ga", 0.6675, 0.667, 0.5571], ["Ga", 0.835, 0.0006, 0.5567], ["Ga", 0.6671, 0.1657, 0.5563], ["Ga", 0.8351, 0.5002, 0.5578], ["Ga", 0.0003, 0.8334, 0.5588], ["Ga", 0.0018, 0.3342, 0.5583], ["N", 0.0, 0.5, 0.5437], ["N", 0.1667, 0.8333, 0.5437], ["N", 0.0, 0.0, 0.5437], ["N", 0.1667, 0.3333, 0.5437], ["N", 0.3333, 0.6667, 0.5437], ["N", 0.3333, 0.1667, 0.5437], ["N", 0.5, 0.5, 0.5437], ["N", 0.6667, 0.8333, 0.5437], ["N", 0.5, 0.0, 0.5437], ["N", 0.6667, 0.3333, 0.5437], ["N", 0.8333, 0.6667, 0.5437], ["N", 0.8333, 0.1667, 0.5437], ["Ga", 0.0, 0.5, 0.5008], ["Ga", 0.1667, 0.8333, 0.5008], ["Ga", 0.0, 0.0, 0.5008], ["Ga", 0.1667, 0.3333, 0.5008], ["Ga", 0.3333, 0.6667, 0.5008], ["Ga", 0.3333, 0.1667, 0.5008], ["Ga", 0.5, 0.5, 0.5008], ["Ga", 0.6667, 0.8333, 0.5008], ["Ga", 0.5, 0.0, 0.5008], ["Ga", 0.6667, 0.3333, 0.5008], ["Ga", 0.8333, 0.6667, 0.5008], ["Ga", 0.8333, 0.1667, 0.5008], ["N", 0.1667, 0.6667, 0.4868], ["N", 0.3333, 1.0, 0.4868], ["N", 0.1667, 0.1667, 0.4868], ["N", 0.3333, 0.5, 0.4868], ["N", 0.5, 0.8333, 0.4868], ["N", 0.5, 0.3333, 0.4868], ["N", 0.6667, 0.6667, 0.4868], ["N", 0.8333, 1.0, 0.4868], ["N", 0.6667, 0.1667, 0.4868], ["N", 0.8333, 0.5, 0.4868], ["N", 0.0, 0.8333, 0.4868], ["N", 1.0, 0.3333, 0.4868], ["Ga", 0.1667, 0.6667, 0.4439], ["Ga", 0.3333, 1.0, 0.4439], ["Ga", 0.1667, 0.1667, 0.4439], ["Ga", 0.3333, 0.5, 0.4439], ["Ga", 0.5, 0.8333, 0.4439], ["Ga", 0.5, 0.3333, 0.4439], ["Ga", 0.6667, 0.6667, 0.4439], ["Ga", 0.8333, 1.0, 0.4439], ["Ga", 0.6667, 0.1667, 0.4439], ["Ga", 0.8333, 0.5, 0.4439], ["Ga", 0.0, 0.8333, 0.4439], ["Ga", 1.0, 0.3333, 0.4439], ["N", 0.0, 0.5, 0.4299], ["N", 0.1667, 0.8333, 0.4299], ["N", 0.0, 0.0, 0.4299], ["N", 0.1667, 0.3333, 0.4299], ["N", 0.3333, 0.6667, 0.4299], ["N", 0.3333, 0.1667, 0.4299], ["N", 0.5, 0.5, 0.4299], ["N", 0.6667, 0.8333, 0.4299], ["N", 0.5, 0.0, 0.4299], ["N", 0.6667, 0.3333, 0.4299], ["N", 0.8333, 0.6667, 0.4299], ["N", 0.8333, 0.1667, 0.4299], ["Ga", 0.0, 0.5, 0.387], ["Ga", 0.1667, 0.8333, 0.387], ["Ga", 0.0, 0.0, 0.387], ["Ga", 0.1667, 0.3333, 0.387], ["Ga", 0.3333, 0.6667, 0.387], ["Ga", 0.3333, 0.1667, 0.387], ["Ga", 0.5, 0.5, 0.387], ["Ga", 0.6667, 0.8333, 0.387], ["Ga", 0.5, 0.0, 0.387], ["Ga", 0.6667, 0.3333, 0.387], ["Ga", 0.8333, 0.6667, 0.387], ["Ga", 0.8333, 0.1667, 0.387], ["N", 0.1667, 0.6667, 0.373], ["N", 0.3333, 1.0, 0.373], ["N", 0.1667, 0.1667, 0.373], ["N", 0.3333, 0.5, 0.373], ["N", 0.5, 0.8333, 0.373], ["N", 0.5, 0.3333, 0.373], ["N", 0.6667, 0.6667, 0.373], ["N", 0.8333, 1.0, 0.373], ["N", 0.6667, 0.1667, 0.373], ["N", 0.8333, 0.5, 0.373], ["N", 0.0, 0.8333, 0.373], ["N", 1.0, 0.3333, 0.373], ["H", 0.3333, 1.0, 0.3507], ["H", 0.1667, 0.1667, 0.3507], ["H", 0.3333, 0.5, 0.3507], ["H", 0.5, 0.8333, 0.3507], ["H", 0.6667, 0.6667, 0.3507], ["H", 0.6667, 0.1667, 0.3507], ["H", 0.8333, 0.5, 0.3507], ["H", 0.0, 0.8333, 0.3507], ["H", 1.0, 0.3333, 0.3507], ["Ga", 0.9912, 0.5029, 0.9992], ["Ga", 0.1717, 0.8336, 0.9998], ["Ga", 0.996, 0.0046, 0.9992], ["Ga", 0.1699, 0.3353, 0.9996], ["Ga", 0.3274, 0.6673, 1.0], ["Ga", 0.3195, 0.158, 0.0046], ["Ga", 0.502, 0.5033, 0.9998], ["Ga", 0.6557, 0.8353, 0.0025], ["Ga", 0.5019, 0.0138, 1.0], ["Ga", 0.6658, 0.337, 0.0008], ["Ga", 0.8329, 0.6818, 0.0019], ["Ga", 0.836, 0.1706, 0.999], ["N", 0.1607, 0.6634, 0.0142], ["N", 0.3328, 0.9986, 0.0159], ["N", 0.1579, 0.1679, 0.0158], ["N", 0.335, 0.5042, 0.0135], ["N", 0.489, 0.8385, 0.0146], ["N", 0.4941, 0.3305, 0.0138], ["N", 0.6617, 0.6706, 0.0153], ["N", 0.8289, 0.0014, 0.014], ["N", 0.6723, 0.1742, 0.0142], ["N", 0.8277, 0.5078, 0.0142], ["N", 0.0069, 0.8424, 0.0137], ["N", 0.0021, 0.3396, 0.0127], ["Ga", 0.1659, 0.6661, 0.0567], ["Ga", 0.3335, 0.9987, 0.0577], ["Ga", 0.1644, 0.1667, 0.0577], ["Ga", 0.3336, 0.5006, 0.0565], ["Ga", 0.4976, 0.8339, 0.0569], ["Ga", 0.4998, 0.3334, 0.0568], ["Ga", 0.6657, 0.6667, 0.0574], ["Ga", 0.8334, 0.0007, 0.0567], ["Ga", 0.6677, 0.1673, 0.0568], ["Ga", 0.8329, 0.5011, 0.0568], ["Ga", 0.002, 0.8354, 0.0566], ["Ga", 0.0006, 0.3344, 0.056], ["N", 0.0, 0.5, 0.0709], ["N", 0.1667, 0.8333, 0.0709], ["N", 0.0, 0.0, 0.0709], ["N", 0.1667, 0.3333, 0.0709], ["N", 0.3333, 0.6667, 0.0709], ["N", 0.3333, 0.1667, 0.0709], ["N", 0.5, 0.5, 0.0709], ["N", 0.6667, 0.8333, 0.0709], ["N", 0.5, 0.0, 0.0709], ["N", 0.6667, 0.3333, 0.0709], ["N", 0.8333, 0.6667, 0.0709], ["N", 0.8333, 0.1667, 0.0709], ["Ga", 0.0, 0.5, 0.1138], ["Ga", 0.1667, 0.8333, 0.1138], ["Ga", 0.0, 0.0, 0.1138], ["Ga", 0.1667, 0.3333, 0.1138], ["Ga", 0.3333, 0.6667, 0.1138], ["Ga", 0.3333, 0.1667, 0.1138], ["Ga", 0.5, 0.5, 0.1138], ["Ga", 0.6667, 0.8333, 0.1138], ["Ga", 0.5, 0.0, 0.1138], ["Ga", 0.6667, 0.3333, 0.1138], ["Ga", 0.8333, 0.6667, 0.1138], ["Ga", 0.8333, 0.1667, 0.1138], ["N", 0.1667, 0.6667, 0.1278], ["N", 0.3333, 1.0, 0.1278], ["N", 0.1667, 0.1667, 0.1278], ["N", 0.3333, 0.5, 0.1278], ["N", 0.5, 0.8333, 0.1278], ["N", 0.5, 0.3333, 0.1278], ["N", 0.6667, 0.6667, 0.1278], ["N", 0.8333, 1.0, 0.1278], ["N", 0.6667, 0.1667, 0.1278], ["N", 0.8333, 0.5, 0.1278], ["N", 0.0, 0.8333, 0.1278], ["N", 1.0, 0.3333, 0.1278], ["Ga", 0.1667, 0.6667, 0.1707], ["Ga", 0.3333, 1.0, 0.1707], ["Ga", 0.1667, 0.1667, 0.1707], ["Ga", 0.3333, 0.5, 0.1707], ["Ga", 0.5, 0.8333, 0.1707], ["Ga", 0.5, 0.3333, 0.1707], ["Ga", 0.6667, 0.6667, 0.1707], ["Ga", 0.8333, 1.0, 0.1707], ["Ga", 0.6667, 0.1667, 0.1707], ["Ga", 0.8333, 0.5, 0.1707], ["Ga", 0.0, 0.8333, 0.1707], ["Ga", 1.0, 0.3333, 0.1707], ["N", 0.0, 0.5, 0.1847], ["N", 0.1667, 0.8333, 0.1847], ["N", 0.0, 0.0, 0.1847], ["N", 0.1667, 0.3333, 0.1847], ["N", 0.3333, 0.6667, 0.1847], ["N", 0.3333, 0.1667, 0.1847], ["N", 0.5, 0.5, 0.1847], ["N", 0.6667, 0.8333, 0.1847], ["N", 0.5, 0.0, 0.1847], ["N", 0.6667, 0.3333, 0.1847], ["N", 0.8333, 0.6667, 0.1847], ["N", 0.8333, 0.1667, 0.1847], ["Ga", 0.0, 0.5, 0.2276], ["Ga", 0.1667, 0.8333, 0.2276], ["Ga", 0.0, 0.0, 0.2276], ["Ga", 0.1667, 0.3333, 0.2276], ["Ga", 0.3333, 0.6667, 0.2276], ["Ga", 0.3333, 0.1667, 0.2276], ["Ga", 0.5, 0.5, 0.2276], ["Ga", 0.6667, 0.8333, 0.2276], ["Ga", 0.5, 0.0, 0.2276], ["Ga", 0.6667, 0.3333, 0.2276], ["Ga", 0.8333, 0.6667, 0.2276], ["Ga", 0.8333, 0.1667, 0.2276], ["N", 0.1667, 0.6667, 0.2416], ["N", 0.3333, 1.0, 0.2416], ["N", 0.1667, 0.1667, 0.2416], ["N", 0.3333, 0.5, 0.2416], ["N", 0.5, 0.8333, 0.2416], ["N", 0.5, 0.3333, 0.2416], ["N", 0.6667, 0.6667, 0.2416], ["N", 0.8333, 1.0, 0.2416], ["N", 0.6667, 0.1667, 0.2416], ["N", 0.8333, 0.5, 0.2416], ["N", 0.0, 0.8333, 0.2416], ["N", 1.0, 0.3333, 0.2416], ["H", 0.3333, 1.0, 0.2639], ["H", 0.1667, 0.1667, 0.2639], ["H", 0.3333, 0.5, 0.2639], ["H", 0.5, 0.8333, 0.2639], ["H", 0.6667, 0.6667, 0.2639], ["H", 0.6667, 0.1667, 0.2639], ["H", 0.8333, 0.5, 0.2639], ["H", 0.0, 0.8333, 0.2639], ["H", 1.0, 0.3333, 0.2639], ["B", 0.9178, 0.997, 0.8114], ["O", 0.1734, 0.6158, 0.748], ["Sm", 0.3589, 0.0168, 0.8195], ["Sm", 0.3837, 0.3804, 0.7993], ["O", 0.5861, 0.5038, 0.8266], ["O", 0.5628, 0.4465, 0.7708], ["B", 0.247, 0.2125, 0.6674], ["B", 0.5821, 0.6064, 0.8993], ["Sm", 0.9558, 0.8288, 0.6839], ["O", 0.5497, 0.5731, 0.6533], ["O", 0.9999, 0.7413, 0.9104], ["O", 0.7524, 0.3256, 0.8377], ["O", 0.5151, 0.0387, 0.6529], ["O", 0.9894, 0.0105, 0.6554], ["Sm", 0.8041, 0.4339, 0.6868], ["O", 0.8307, 0.7306, 0.963], ["Sm", 0.5165, 0.1694, 0.7512], ["O", 0.1509, 0.3735, 0.809], ["O", 0.6341, 0.775, 0.7522], ["O", 0.6631, 0.3445, 0.9596], ["O", 0.0032, 0.172, 0.7373], ["O", 0.6643, 0.2896, 0.6505], ["O", 0.3227, 0.654, 0.6542], ["O", 0.5124, 0.4925, 0.9595], ["O", 0.4023, 0.1925, 0.8554], ["O", 0.8321, 0.669, 0.7729], ["Sm", 0.336, 0.9845, 0.6869], ["O", 0.5837, 0.0144, 0.7528], ["Sm", 0.4461, 0.2743, 0.9418], ["O", 0.7316, 0.3881, 0.7391], ["O", 0.8299, 0.1479, 0.6529], ["Sm", 0.9454, 0.8184, 0.8697], ["O", 0.7239, 0.6583, 0.8937], ["Sm", 0.2519, 0.657, 0.8158], ["O", 0.3741, 0.8083, 0.7046], ["Sm", 0.3421, 0.5068, 0.9315], ["Sm", 0.7681, 0.8558, 0.9328], ["O", 0.2039, 0.2989, 0.6541], ["B", 0.832, 0.351, 0.743], ["O", 0.9839, 0.0139, 0.9584], ["Sm", 0.671, 0.7172, 0.7987], ["O", 0.5832, 0.2064, 0.8012], ["O", 0.5241, 0.2146, 0.8992], ["B", 0.7619, 0.0151, 0.6651], ["O", 0.3091, 0.6536, 0.9583], ["B", 0.2736, 0.7658, 0.8718], ["O", 0.8515, 0.9499, 0.7859], ["O", 0.307, 0.8417, 0.7873], ["O", 0.005, 0.8982, 0.7307], ["B", 0.3132, 0.4557, 0.725], ["O", 0.2002, 0.3274, 0.9598], ["O", 0.6754, 0.8969, 0.6495], ["B", 0.6684, 0.5932, 0.6712], ["B", 0.395, 0.1687, 0.8849], ["B", 0.9973, 0.6932, 0.8237], ["O", 0.0472, 0.1235, 0.8112], ["Sm", 0.5145, 0.7349, 0.6813], ["O", 0.4385, 0.5691, 0.7194], ["Sm", 0.4632, 0.8691, 0.9359], ["O", 0.8134, 0.4341, 0.8976], ["O", 0.2896, 0.3727, 0.7499], ["O", 0.2796, 0.1147, 0.9659], ["O", 0.3011, 0.8155, 0.8997], ["O", 0.9791, 0.6483, 0.7094], ["B", 0.5873, 0.1694, 0.6661], ["Sm", 0.7559, 0.4572, 0.7948], ["Sm", 0.1612, 0.616, 0.6913], ["O", 0.4297, 0.6373, 0.7969], ["O", 0.0225, 0.6138, 0.8037], ["Sm", 0.9655, 0.4127, 0.8682], ["O", 0.632, 0.4792, 0.6908], ["Sm", 0.7116, 0.2073, 0.9272], ["O", 0.7171, 0.7217, 0.6895], ["O", 0.3219, 0.1547, 0.7852], ["O", 0.8548, 0.185, 0.9587], ["Sm", 0.7761, 0.0046, 0.7444], ["O", 0.9084, 0.3455, 0.7196], ["O", 0.8754, 0.2233, 0.8952], ["O", 0.6239, 0.0721, 0.8362], ["O", 0.537, 0.6947, 0.9075], ["O", 0.9346, 0.988, 0.8976], ["O", 0.3254, 0.1636, 0.6539], ["Sm", 0.1277, 0.9523, 0.9352], ["O", 0.1583, 0.6346, 0.8657], ["Sm", 0.0203, 0.2059, 0.928], ["O", 0.0909, 0.8316, 0.8301], ["Sm", 0.0848, 0.3884, 0.758], ["O", 0.4967, 0.4621, 0.8996], ["Sm", 0.12, 0.6317, 0.927], ["O", 0.2055, 0.1728, 0.6958], ["O", 0.2796, 0.1226, 0.9026], ["Sm", 0.0567, 0.746, 0.7552], ["Sm", 0.1713, 0.1114, 0.7453], ["O", 0.6155, 0.8379, 0.964], ["O", 0.8682, 0.6271, 0.8379], ["O", 0.9539, 0.2329, 0.8402], ["O", 0.7761, 0.0094, 0.6945], ["B", 0.6578, 0.1969, 0.8249], ["Sm", 0.6637, 0.5931, 0.7337], ["O", 0.3556, 0.8371, 0.8486], ["Sm", 0.7705, 0.0375, 0.8667], ["O", 0.5719, 0.1759, 0.6955], ["Sm", 0.42, 0.78, 0.7531], ["O", 0.306, 0.014, 0.733], ["O", 0.9571, 0.5163, 0.9599], ["O", 0.9961, 0.4722, 0.6574], ["O", 0.1938, 0.8229, 0.9597], ["O", 0.6573, 0.9846, 0.9098], ["O", 0.1942, 0.4313, 0.7096], ["O", 0.1527, 0.824, 0.6588], ["O", 0.1352, 0.4405, 0.9086], ["O", 0.5173, 0.0593, 0.9599], ["B", 0.051, 0.2463, 0.8208], ["O", 0.8001, 0.6208, 0.6541], ["Sm", 0.0154, 0.2207, 0.6882], ["Sm", 0.6371, 0.4179, 0.8658], ["Sm", 0.7943, 0.5531, 0.9363], ["O", 0.8599, 0.3293, 0.7711], ["O", 0.8501, 0.9163, 0.8359]]}, "definitions": "The barrier for holes is the channel's valence edge less the insulator's, and that for electrons is the insulator's conduction edge less the channel's. By our own rule, the glass's valence edge passes over one filled level for every 20 anions, which in oxides usually puts it 0.2 to 0.7 eV under the highest, and with nitrogen can put it further. Its conduction edge passes over up to as many empty levels that are spread over fewer than ten atoms.", "run_times": ["r²SCAN and HSE06 on the channel's crystal in our DFT code (4 atoms): 11 s on 16 vCPUs (Intel Xeon).", "melt, quench and vibrations of the glass with PET-MAD, 6 runs (100 atoms): 1,105 to 3,260 s each on 4 vCPUs (AMD EPYC, Intel Xeon).", "r²SCAN relaxation of the glass in our DFT code, 6 runs (100 atoms): 294 to 645 s each on 16 vCPUs (AMD EPYC, Intel Xeon).", "levels of the glass in our DFT code, once with HSE06 and twice with dielectric-dependent PBE0, 6 runs (100 atoms): 169 to 279 s each on 16 vCPUs (AMD EPYC, Intel Xeon).", "melt and quench of the insulator on the channel with PET-MAD, 10 runs (287 atoms): 917 to 2,361 s each on 16 vCPUs (AMD EPYC, Intel Xeon).", "r²SCAN relaxation of the stack in our DFT code, 10 runs (377 atoms): 479 to 1,450 s each on 16 vCPUs (AMD EPYC, Intel Xeon)."]}